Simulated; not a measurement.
{"formula": "LaRh3Cu2", "space_group": "P6/mmm", "property": "optical response and colour of a metal", "method": {"name": "r²SCAN", "program": "dft", "known_error": "In our tests on 21 metals, its reflectance near 633 nm missed the measured one by 4 percentage points in the median, but by 19 to 28 in copper, TiN and AuAl₂, and in an earlier test by 38 in VN."}, "notes": ["The spectrum is that of independent particles, without local fields or spin–orbit coupling. The free electrons' damping isn't calculated, but taken as 0.1 eV. The transitions between bands are smeared by 0.1 eV, and their lifetimes, which would smooth peaks and dips, are left out.", "A reflectance is a flat surface's at normal incidence, and the colour is that of its mirror reflection in daylight. They and ε are means over polarisations. The film is free-standing and has that mean ε, and the sunlight is AM1.5G. The sphere is far smaller than the wavelength, and a value for a range is a mean over photon energy.", "r²SCAN puts the filled d bands of Cu too high, so any transitions from them begin too low, in a true metal by some tenths of an eV. These are the figures of the magnetic order that is given, and can change much with that order. The plasma energy and colour can be far off if the moments are false. r²SCAN misplaces the f levels of La, so the transitions from or to them are unreliable.", "The lowest plasmon is taken as the first energy at which ε₁ rises through zero with an ε₂ under 2, or under 5 if that zero is sharp. The strongest peak of energy loss can lie far higher. Over 8 eV ε₁ often grazes zero, so the plasmon can be many eV wide, and another zero could have counted. Its energy hasn't been tested against measurement."], "caution": "The crystal's structure or ground state is in some doubt; see the notes after the results.", "structure": {"cell": {"a": 5.323, "c": 4.038}, "sites": [["La", "1a", 0, 0, 0], ["Rh", "3g", 0.5, 0, 0.5], ["Cu", "2c", "1/3", "2/3", 0]], "relaxed_in": "r²SCAN", "starting_structure": "a calculated one from the Alexandria database"}, "values": {"unscreened_plasma_energy_of_free_electrons_eV": 3.3, "polarisation_of_plasmon_and_onset": "none, as they are those of the mean ε", "lowest_plasmon_eV": 9.36, "interband_onset_eV": null, "reflectance_percent": {"450 nm": 57, "550 nm": 63, "633 nm": 66, "650 nm": 66}, "permittivity_at_633_nm": {"ε1": -11, "ε2": 26}, "interband_ε2": {"0.5 eV": 94, "0.75 eV": 62, "1 eV": 51, "1.25 eV": 57, "1.5 eV": 36, "2 eV": 25, "3 eV": 12, "5 eV": 6.7}, "plasmonic_quality_−ε1/ε2_at_633_nm": 0.44, "colour_CIELAB": {"L*": 84, "a*": 0, "b*": 6, "C*": 6}, "sunlight_absorbed_by_an_opaque_piece_percent": 34, "daylight_through_a_10_nm_film_percent": 21, "width_of_hyperbolic_range_eV": 0.0, "absorption_of_a_small_sphere_in_water_um2_per_um3": {"400 to 700 nm": 16, "700 to 1350 nm": 3.4}, "mean_interband_ε2_from_800_to_2500_nm": 58}, "ground_state": {"method": "r²SCAN", "program": "dft", "energy_above_hull_meV_per_atom": 17, "magnetic_order": "antiferromagnetic", "kind_of_order_is_decided_in_this_method": false}, "notes_on_the_results": {"notes": ["The mean ε₁ first rises through zero at 0.97 eV, but with an ε₂ of 52 that is too damped to count as a plasmon. The lowest zero that is sharp, or has little loss, is the plasmon at 9.36 eV.", "The mean ε₂ of the transitions between bands is already over 1 at 0.3 eV, the lowest energy that is looked at, so no onset is given. A clear window, in which it stays under 1 just above the plasmon, is looked for only where the plasmon lies under 5 eV.", "At 633 nm, depending on the polarisation, it reflects 64% across c and 72% along c, a contrast of 8 points.", "The absorption of a small sphere of it in water has no strong, clear peak between 0.5 and 5 eV, but rises to 79 μm² per μm³ by 5 eV. The sphere's plasmon needs ε₁ near −3.5 and a small ε₂.", "From 1.07 eV to 1.20 eV, ε₁ is negative for one polarisation and positive for another, and that is the widest of several such stretches. But to count as hyperbolic it has to be larger in size than ε₂ in both, and no such range is 0.05 eV wide. Within that stretch it comes nearest at 1.17 eV, where ε is 3.2 + 57i across c and −3.4 + 55i along c.", "The remaining notes are on the crystal's structure and ground state.", "The magnetic order is undecided, since the lowest states are too close to rank with confidence. Only some starts reach its moments, and DFT often gives such a metal moments that the real one lacks, so this one's may not be real."]}, "run_times": {"this_property": ["r²SCAN single point with independent-particle optics (12 atoms, 600 k-points, 216 bands, k·p interpolation between the k-points, spin-polarised): 2.1 min on 16 vCPUs (AMD EPYC)."]}}